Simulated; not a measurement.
{"formula": "Ag2Se", "space_group": "P4/nmm", "property": "electric field gradients and quadrupole couplings", "method": {"name": "r²SCAN+rVV10", "program": "dft", "known_error": "In our tests on 74 crystals, 83 quadrupole couplings of various elements lay typically 10% from the measured ones, and within 25% four times in five, though small ones can be far off."}, "notes": ["The gradients are for atoms at rest. Vzz is the tensor's principal value of largest size.", "The remaining notes are on the crystal's structure and ground state.", "r²SCAN+rVV10 puts Cu's and Ag's filled d levels too high, so such a compound's gap is typically 0.6 to 1.1 eV too narrow, and can close."], "structure": {"origin_choice": 2, "cell": {"a": 5.79, "c": 4.157}, "sites": [["Ag", "4d", 0, 0, 0], ["Se", "2c", 0.25, 0.25, 0.3687]], "relaxed_in": "r²SCAN+rVV10", "starting_structure": "a guess, made by putting other elements into another crystal's structure, and relaxing or resizing it with learned potentials"}, "values": {"sites": {"Ag": {"Vzz_1e21_V_per_m2": -14.6, "asymmetry": 0.04, "Vzz_axis": "towards a neighbouring Se"}, "Se": {"Vzz_1e21_V_per_m2": 3.72, "asymmetry": 0.0}}}, "ground_state": {"method": "r²SCAN+rVV10", "program": "dft", "energy_above_hull_meV_per_atom": 50, "magnetic_order": "none"}, "notes_on_the_results": {"notes": ["Among the atoms of Ag, Vzz lies along 4 different directions.", "By Löwdin's projections, Ag's d orbitals hold 9.86 electrons, and dxy + dx²−y² − (dxz + dyz)/2 − dz² is +0.08, with z along the axis of Vzz. These counts move charge from anions to cations, so they compare only between sites with like neighbours, and to about 0.03 electron. A positive imbalance makes Vzz more positive, but uneven p orbitals, which aren't counted, often outweigh it.", "The remaining notes are on the crystal's structure and ground state.", "The crystal's relaxation began in space group P2_1/m with 6 atoms in the primitive cell, and ended within 0.03 Å of the higher symmetry of space group P4/nmm.", "The crystal lies 50 meV per atom above another structure of this formula, a measured one (COD 2230972) in space group P2_12_12_1."]}, "run_times": {"this_property": ["r²SCAN+rVV10 single point with electric field gradients (6 atoms, 280 k-points): 15 s on 4 vCPUs (AMD EPYC).", "r²SCAN+rVV10 single point (6 atoms, 280 k-points): 23 s on 4 vCPUs (AMD EPYC).", "Together these used 2.5 vCPU-minutes."]}}